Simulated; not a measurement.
{"series": "The I2 stacking fault on (0 0 0 1) in hexagonal-diamond crystals", "what_changes": "the crystal", "about": "These values are gathered from the members' own records, and the series may have further members that aren't given here. A pair of members is compared in the methods that have both. The methods disagree on it if two put it in opposite orders, each by more than any stated margin, and it's otherwise too close to tell if one is within that margin. Signs are counted likewise. A percentage is null where the mean size is within the margin. Agreement between methods doesn't show that they're right.", "quantities": [{"quantity": "the fault's energy, in mJ/m²", "methods_and_checks": ["r²SCAN relaxed a member in our DFT code, with plane waves and PAW, and any other functional is a single point on that structure, scaled to its own volume but for HSE06 and TASK. Against measured intrinsic, I2 and single Shockley faults in 20 semiconductors, the median error was 10% (6 mJ/m²) in r²SCAN, 11% in HSE06, 18% in PBEsol and 29% in LDA. r²SCAN missed by a factor of 1.7 to 4.6 in ZnO, where it was low, and in GaN, InN, BeO, ZnS and ZnSe, where it was high. Other stackings' energies weren't checked."], "members": [{"member": "Si", "r2SCAN": -75.2, "HSE06": -70.9, "PBEsol": -60.6, "LDA": -63.6}, {"member": "Ge", "r2SCAN": -85.0, "HSE06": -76.3, "PBEsol": -77.6, "LDA": -81.0, "r2SCAN in VASP": -84.2}], "agreement": {"margin": 2.0, "all methods": {"on_each_member's_sign": {"agree": 2, "disagree": 0}, "on_each_pair's_order": {"agree": 1, "disagree": 0}}, "HSE06 against r2SCAN": {"on_each_member's_sign": {"agree": 2, "disagree": 0}, "on_each_pair's_order": {"agree": 1, "disagree": 0}, "mean_difference": 6.5, "mean_absolute_difference_as_percent_of_the_mean_size": 8.1, "mean_absolute_difference_in_changes_between_members_as_percent_of_their_mean_size": 44.9}, "PBEsol against r2SCAN": {"on_each_member's_sign": {"agree": 2, "disagree": 0}, "on_each_pair's_order": {"agree": 1, "disagree": 0}, "mean_difference": 11.0, "mean_absolute_difference_as_percent_of_the_mean_size": 13.7, "mean_absolute_difference_in_changes_between_members_as_percent_of_their_mean_size": 73.5}, "LDA against r2SCAN": {"on_each_member's_sign": {"agree": 2, "disagree": 0}, "on_each_pair's_order": {"agree": 1, "disagree": 0}, "mean_difference": 7.8, "mean_absolute_difference_as_percent_of_the_mean_size": 9.7, "mean_absolute_difference_in_changes_between_members_as_percent_of_their_mean_size": 77.6}}}, {"quantity": "the narrowing of the gap in the repeated cell, in eV", "methods_and_checks": ["Repeating the fault confines an edge that it doesn't bind, which lessens a narrowing or makes it negative. A lone fault has no such part. r²SCAN relaxed a member in our DFT code, with plane waves and PAW, and any other functional is a single point on that structure, scaled to its own volume but for HSE06 and TASK. Against 12 measured falls of an exciton's energy at stacking faults, HSE06's narrowing had a median error of 23% (0.03 eV). It was within 15% for six of seven faults in 4H-SiC and 78% too large for the (4,1) fault, and 31 to 52% too small in GaN, ZnO and GaAs. Other boundaries' levels weren't checked. Cells half as long again moved five narrowings by 0.02 eV (14%) on average, and more than doubled 3C-SiC's, which is polar."], "members": [{"member": "Si", "HSE06": -0.019, "r2SCAN": -0.019, "TASK": -0.021}, {"member": "Ge", "HSE06": -0.026, "r2SCAN": -0.024, "TASK": -0.025}], "agreement": {"margin": 0.01, "all methods": {"on_each_member's_sign": {"agree": 2, "disagree": 0}, "on_each_pair's_order": {"agree": 0, "disagree": 0, "too_close_to_tell": 1}}, "r2SCAN against HSE06": {"on_each_member's_sign": {"agree": 2, "disagree": 0}, "on_each_pair's_order": {"agree": 0, "disagree": 0, "too_close_to_tell": 1}, "mean_difference": 0.001, "mean_absolute_difference_as_percent_of_the_mean_size": 4.4, "mean_absolute_difference_in_changes_between_members_as_percent_of_their_mean_size": null}, "TASK against HSE06": {"on_each_member's_sign": {"agree": 2, "disagree": 0}, "on_each_pair's_order": {"agree": 0, "disagree": 0, "too_close_to_tell": 1}, "mean_difference": -0.0005, "mean_absolute_difference_as_percent_of_the_mean_size": 6.7, "mean_absolute_difference_in_changes_between_members_as_percent_of_their_mean_size": null}}}]}